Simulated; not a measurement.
{"material": "Hf0.5Zr0.5O2, as a (101) film at +3% biaxial strain", "series": ["Hf0.5Zr0.5O2, in a cell of 32 formula units, as a film at +3% strain: the film's plane changes", "Hf0.5Zr0.5O2, in a cell of 32 formula units, as a (101) film: the strain changes", "Fluorite oxides, in a cell of 32 formula units, as a (101) film at +3% strain: the host changes"], "method": "Plane-wave PAW DFT in our DFT code, with static nuclei, in a neutral periodic cell of 32 formula units, Hf16Zr16O64. Structures were searched with the learned potential PET-MAD, which also proposed the steps, and relaxed on r²SCAN+rVV10's forces at the k-point (¼, ¼, ¼). Values in r²SCAN, PBEsol and LDA are each relaxed again in that functional, on its own lattice, and HSE06's are single points on the r²SCAN+rVV10 structures. Energies, gaps and charges are taken on four k-points that include Γ, after a search for lower electronic states, which also tries spin in the main method, and in the others if the gap is narrow. A gap is between the last filled and the first empty level there, a defect's included. The smooth cutoff is centred at 570 eV, or 510 eV in HSE06. The film is a bulk cell with no surfaces, whose plane is held at this strain from the same composition's stress-free polar phase (positive is tensile). It can stretch and shear out of that plane. The polar phase's long axis is a, its polar and spacer layers alternate along b, and its polar axis is c. Space groups are those of the pure oxides. Each phase was tested for a plateau by relaxing its atoms further, towards 0.001 eV/Å, and then its cell if they moved, and any fall of over 0.5 meV per formula unit was kept. The cations are in one fixed quasi-random arrangement. Coordinations are Hoppe's effective ones, with their weighted bond lengths. Each rival phase is clamped to the same plane, in the lowest of the orientations that fit it best. The polar phase has the film's named orientation, and is listed again in its own lowest one, which is the fair match for its rivals. Lattices are in the first one's axes. The other methods keep the main one's orientations, which needn't be their lowest, as the functionals differ in how far they favour a denser one. A phase that wasn't found may last in an orientation that fits less well. Two cells' levels are lined up by the mean electrostatic potential at their O atoms. There is no vibrational, surface or interface energy.", "known_errors": ["The checks against measurements give mean differences, for r²SCAN+rVV10 unless another method is named. Our marks were set beforehand. A value's is in brackets, and changes between compositions or stresses have to be within 50% of their size, with 80% going the right way.", "The polar phase's lattice constants, against measured ones of HfO2 with Ce, Y or Zr and of ZrO2: 0.6% off on 16 values (mark 1%). This met our marks.", "The HSE06 gap, against a film of Hf0.5Zr0.5O2: 6% too high on 1 value (mark 10%). This met our marks.", "The tetragonal phase's energy over the monoclinic's at 0 K, against the heats of that change in hot HfO2 and ZrO2: 28% too high on 2 values (mark 30%); the change is 98% off. This missed our marks.", "Whether the dopants with which one lab found a high remanent polarisation (Y, La, Sr, Ba, Nd, Sm and Er) favour polar over monoclinic HfO2, at 6.25%, more than those with a low one (Al, Ga, In, Mg, Co and Ni): 42 of 42 pairs go the right way. This met our marks. The order within either group wasn't tested.", "Which way HfO2's phases move with more Y, Sr, Ba, Mg or Ce, against experiment: 5 of 6 go the right way. This met our marks. The wrong one is Mg's.", "Other dopants weren't checked, nor the effects of vacancies or strain.", "VASP's r²SCAN+rVV10 differs by 6% on 23 energies (of 36 meV per formula unit on average).", "In undoped crystals, on 33 energies (of 47 meV per formula unit on average), the differences from the RPA are 6% for r²SCAN+rVV10, 33% for r²SCAN, 13% for PBEsol, 35% for LDA and 50% for HSE06.", "A doped cell's stress-free phases are searched twice, the second time harder. So a lower form may remain.", "Another quasi-random arrangement of the dopants changed 84 energies between phases by 24% on average, and 28 meV per formula unit at most."], "doubts": ["Some of these results are doubtful; see the notes after them."], "energy_over_the_polar_phase_meV_per_formula_unit": {"monoclinic (P2₁/c)": {"r²SCAN+rVV10": -54.6, "r²SCAN": -57.7, "PBEsol": -59.7, "LDA": -55.9, "HSE06": -50.6, "methods_agree_on_the_sign": "yes"}, "antipolar orthorhombic (Pbca)": {"r²SCAN+rVV10": -5.5, "r²SCAN": 2.1, "PBEsol": -5.1, "LDA": -9.8, "HSE06": 4.4, "methods_agree_on_the_sign": "no"}, "tetragonal (P4₂/nmc)": {"r²SCAN+rVV10": 11.9, "r²SCAN": 9.7, "PBEsol": 6.7, "LDA": 4.7, "HSE06": 11.5, "methods_agree_on_the_sign": "yes"}, "non-polar orthorhombic (Pbcn)": {"r²SCAN+rVV10": 24.3, "r²SCAN": -12.7, "PBEsol": 25.5, "LDA": 78.3, "HSE06": -34.0, "methods_agree_on_the_sign": "no"}, "best-oriented polar": {"r²SCAN+rVV10": 0.0, "r²SCAN": 0.0, "PBEsol": 0.0, "LDA": 0.0, "HSE06": 0.0, "methods_agree_on_the_sign": "too close to tell"}}, "lowest_of_these": {"r²SCAN+rVV10": "monoclinic", "r²SCAN": "monoclinic", "PBEsol": "monoclinic", "LDA": "monoclinic", "HSE06": "monoclinic"}, "changes": {"from": "Hf0.5Zr0.5O2, as a (101) film at 0% biaxial strain", "the monoclinic (P2₁/c) phase's energy over that of the polar phase in the film's named orientation, in meV per formula unit": {"r²SCAN+rVV10": -146.4, "r²SCAN": -150.0, "PBEsol": -143.1, "LDA": -144.6, "HSE06": -149.6, "methods_agree_on_the_sign": "yes"}, "the antipolar orthorhombic (Pbca) phase's energy over that of the polar phase in the film's named orientation, in meV per formula unit": {"r²SCAN+rVV10": 10.2, "r²SCAN": 14.1, "PBEsol": 7.8, "LDA": 5.0, "HSE06": 14.8, "methods_agree_on_the_sign": "yes"}, "the tetragonal (P4₂/nmc) phase's energy over that of the polar phase in the film's named orientation, in meV per formula unit": {"r²SCAN+rVV10": -43.3, "r²SCAN": -47.9, "PBEsol": -45.1, "LDA": -36.1, "HSE06": -44.1, "methods_agree_on_the_sign": "yes"}, "the best-oriented polar phase's energy over that of the polar phase in the film's named orientation, in meV per formula unit": {"r²SCAN+rVV10": 0.0, "r²SCAN": 0.0, "PBEsol": 0.0, "LDA": 0.0, "HSE06": 0.0, "methods_agree_on_the_sign": "too close to tell"}, "the polar phase's gap, in eV": {"r²SCAN+rVV10": -0.16, "r²SCAN": -0.11, "PBEsol": -0.14, "LDA": -0.19, "HSE06": -0.16, "methods_agree_on_the_sign": "yes"}, "the polar phase's last filled and first empty levels, in eV": {"HSE06": [0.05, -0.1]}}, "phases": {"polar orthorhombic (Pca2₁)": {"search": "PET-MAD relaxed 1 start, of which 1 kept this phase, and r²SCAN+rVV10 refined 1.", "r²SCAN+rVV10": {"a_b_c_A": [5.272, 5.191, 5.075], "angles_deg": [89.9, 93.1, 89.9], "volume_per_cation_site_A3": 34.67, "by_element": {"Hf": {"coordination": 6.6, "bond_A": 2.145, "bader_charge_e": 2.74}, "Zr": {"coordination": 6.5, "bond_A": 2.154, "bader_charge_e": 2.69}, "O": {"coordination": 3.3, "bond_A": 2.151, "bader_charge_e": -1.36}}, "mean_anion_shifts_from_fluorite_A": {"tetragonal_along_a": 0.368, "polar_along_c": 0.244, "antipolar_along_c": 0.245}, "mean_stress_in_the_plane_GPa": 9.3}, "r²SCAN": {"a_b_c_A": [5.296, 5.202, 5.083], "angles_deg": [89.9, 93.1, 89.9]}, "PBEsol": {"a_b_c_A": [5.261, 5.185, 5.066], "angles_deg": [89.9, 93.1, 89.9]}, "LDA": {"a_b_c_A": [5.208, 5.147, 5.03], "angles_deg": [89.9, 93.2, 89.9]}, "gap_eV": {"r²SCAN+rVV10": 4.42, "r²SCAN": 4.47, "PBEsol": 3.89, "LDA": 3.87, "HSE06": 5.56}}, "monoclinic (P2₁/c)": {"search": "PET-MAD relaxed 2 starts, of which 2 kept this phase, and r²SCAN+rVV10 refined 2.", "r²SCAN+rVV10": {"a_b_c_A": [5.132, 5.191, 5.011], "angles_deg": [90.0, 95.6, 90.0], "volume_per_cation_site_A3": 33.22, "by_element": {"Hf": {"coordination": 6.7, "bond_A": 2.117, "bader_charge_e": 2.72}, "Zr": {"coordination": 6.7, "bond_A": 2.128, "bader_charge_e": 2.68}, "O": {"coordination": 3.4, "bond_A": 2.12, "bader_charge_e": -1.35}}, "mean_stress_in_the_plane_GPa": -7.6}, "r²SCAN": {"a_b_c_A": [5.16, 5.202, 5.019], "angles_deg": [90.0, 95.5, 90.0]}, "PBEsol": {"a_b_c_A": [5.129, 5.185, 5.0], "angles_deg": [90.0, 95.6, 90.0]}, "LDA": {"a_b_c_A": [5.074, 5.147, 4.966], "angles_deg": [90.0, 95.6, 90.0]}, "gap_eV": {"r²SCAN+rVV10": 4.68, "r²SCAN": 4.64, "PBEsol": 4.11, "LDA": 4.15, "HSE06": 5.8}, "last_filled_and_first_empty_levels'_shifts_from_the_polar_phase_eV": {"HSE06": [-0.24, 0.0]}}, "antipolar orthorhombic (Pbca)": {"search": "PET-MAD relaxed 6 starts, of which 6 kept this phase, and r²SCAN+rVV10 refined 4.", "r²SCAN+rVV10": {"a_b_c_A": [5.107, 5.191, 5.153], "angles_deg": [90.0, 94.1, 90.0], "volume_per_cation_site_A3": 34.06, "by_element": {"Hf": {"coordination": 6.8, "bond_A": 2.147, "bader_charge_e": 2.73}, "Zr": {"coordination": 6.8, "bond_A": 2.158, "bader_charge_e": 2.69}, "O": {"coordination": 3.4, "bond_A": 2.152, "bader_charge_e": -1.36}}, "mean_stress_in_the_plane_GPa": 6.9}, "r²SCAN": {"a_b_c_A": [5.119, 5.202, 5.168], "angles_deg": [90.0, 94.2, 90.0]}, "PBEsol": {"a_b_c_A": [5.099, 5.185, 5.144], "angles_deg": [90.0, 94.2, 90.0]}, "LDA": {"a_b_c_A": [5.06, 5.147, 5.101], "angles_deg": [90.0, 94.1, 90.0]}, "gap_eV": {"r²SCAN+rVV10": 4.34, "r²SCAN": 4.32, "PBEsol": 3.79, "LDA": 3.81, "HSE06": 5.47}, "last_filled_and_first_empty_levels'_shifts_from_the_polar_phase_eV": {"HSE06": [-0.08, -0.18]}}, "tetragonal (P4₂/nmc)": {"search": "PET-MAD relaxed 2 starts, of which 2 kept this phase, and r²SCAN+rVV10 refined 2.", "r²SCAN+rVV10": {"a_b_c_A": [5.055, 5.191, 5.207], "angles_deg": [90.1, 94.1, 90.1], "volume_per_cation_site_A3": 34.07, "by_element": {"Hf": {"coordination": 6.3, "bond_A": 2.122, "bader_charge_e": 2.73}, "Zr": {"coordination": 6.5, "bond_A": 2.146, "bader_charge_e": 2.69}, "O": {"coordination": 3.3, "bond_A": 2.139, "bader_charge_e": -1.36}}, "mean_stress_in_the_plane_GPa": 2.6}, "r²SCAN": {"a_b_c_A": [5.061, 5.202, 5.231], "angles_deg": [90.0, 94.1, 90.0]}, "PBEsol": {"a_b_c_A": [5.045, 5.185, 5.195], "angles_deg": [90.0, 94.2, 90.0]}, "LDA": {"a_b_c_A": [5.015, 5.147, 5.134], "angles_deg": [90.0, 94.3, 90.1]}, "gap_eV": {"r²SCAN+rVV10": 4.7, "r²SCAN": 4.71, "PBEsol": 4.17, "LDA": 4.19, "HSE06": 5.88}, "last_filled_and_first_empty_levels'_shifts_from_the_polar_phase_eV": {"HSE06": [-0.17, 0.14]}}, "non-polar orthorhombic (Pbcn)": {"search": "PET-MAD relaxed 2 starts, of which 2 kept this phase, and r²SCAN+rVV10 refined 2.", "r²SCAN+rVV10": {"a_b_c_A": [5.672, 5.191, 4.959], "angles_deg": [89.9, 89.7, 89.9], "volume_per_cation_site_A3": 36.5, "by_element": {"Hf": {"coordination": 5.8, "bond_A": 2.08, "bader_charge_e": 2.74}, "Zr": {"coordination": 5.8, "bond_A": 2.094, "bader_charge_e": 2.71}, "O": {"coordination": 2.9, "bond_A": 2.087, "bader_charge_e": -1.36}}, "mean_stress_in_the_plane_GPa": -0.9}, "r²SCAN": {"a_b_c_A": [5.709, 5.202, 4.96], "angles_deg": [89.9, 89.6, 89.9]}, "PBEsol": {"a_b_c_A": [5.671, 5.185, 4.953], "angles_deg": [89.9, 89.6, 89.9]}, "LDA": {"a_b_c_A": [5.579, 5.147, 4.936], "angles_deg": [89.8, 89.8, 89.9]}, "gap_eV": {"r²SCAN+rVV10": 5.18, "r²SCAN": 5.14, "PBEsol": 4.6, "LDA": 4.69, "HSE06": 6.32}, "last_filled_and_first_empty_levels'_shifts_from_the_polar_phase_eV": {"HSE06": [-0.47, 0.29]}}, "best-oriented polar": {"search": "PET-MAD relaxed 6 starts, of which 6 kept this phase, and r²SCAN+rVV10 refined 4.", "r²SCAN+rVV10": {"a_b_c_A": [5.272, 5.191, 5.074], "angles_deg": [89.9, 93.1, 89.9], "volume_per_cation_site_A3": 34.67, "by_element": {"Hf": {"coordination": 6.6, "bond_A": 2.145, "bader_charge_e": 2.74}, "Zr": {"coordination": 6.5, "bond_A": 2.154, "bader_charge_e": 2.69}, "O": {"coordination": 3.3, "bond_A": 2.151, "bader_charge_e": -1.36}}, "mean_stress_in_the_plane_GPa": 9.3}, "r²SCAN": {"a_b_c_A": [5.296, 5.202, 5.083], "angles_deg": [89.9, 93.1, 89.9]}, "PBEsol": {"a_b_c_A": [5.261, 5.185, 5.066], "angles_deg": [89.9, 93.1, 89.9]}, "LDA": {"a_b_c_A": [5.208, 5.147, 5.03], "angles_deg": [89.9, 93.2, 89.9]}, "gap_eV": {"r²SCAN+rVV10": 4.42, "r²SCAN": 4.47, "PBEsol": 3.89, "LDA": 3.87, "HSE06": 5.56}, "last_filled_and_first_empty_levels'_shifts_from_the_polar_phase_eV": {"HSE06": [0.0, 0.0]}}}, "r²SCAN+rVV10_structure_of_the_polar_phase": {"cell_A": [[10.54, 0.015, -0.285], [0.0, 10.382, 0.0], [-0.275, 0.015, 10.145]], "fractional_positions": {"Hf": "0.0152 0.0097 0.9987; 0.0149 0.0107 0.4981; 0.9843 0.2455 0.7504; 0.0152 0.5106 0.4992; 0.9846 0.7463 0.2517; 0.2648 0.2408 0.4985; 0.2651 0.7400 0.4985; 0.4839 0.2473 0.2521; 0.4844 0.2469 0.7517; 0.5156 0.5096 0.9990; 0.5154 0.5100 0.4988; 0.4847 0.7455 0.2512; 0.7341 0.0047 0.7515; 0.7652 0.2391 0.9979; 0.7647 0.2401 0.4984; 0.7651 0.7401 0.9989", "Zr": "0.9851 0.2467 0.2518; 0.0138 0.5094 0.9980; 0.9849 0.7478 0.7520; 0.2355 0.0023 0.2522; 0.2353 0.0040 0.7504; 0.2644 0.2402 0.9982; 0.2357 0.5038 0.2521; 0.2358 0.5031 0.7512; 0.2644 0.7397 0.9981; 0.5150 0.0096 0.9986; 0.5145 0.0108 0.4976; 0.4863 0.7462 0.7511; 0.7363 0.0034 0.2510; 0.7355 0.5029 0.2521; 0.7354 0.5022 0.7521; 0.7648 0.7412 0.4987", "O": "0.1419 0.1364 0.1244; 0.1135 0.1412 0.3762; 0.1409 0.1401 0.6243; 0.1119 0.1410 0.8747; 0.0668 0.4056 0.1730; 0.1762 0.4058 0.4248; 0.0655 0.4055 0.6731; 0.1780 0.4058 0.9240; 0.1414 0.6386 0.1257; 0.1133 0.6424 0.3758; 0.1425 0.6382 0.6238; 0.1133 0.6405 0.8750; 0.0666 0.9047 0.1729; 0.1779 0.9062 0.4255; 0.0659 0.9072 0.6720; 0.1769 0.9061 0.9232; 0.3932 0.1125 0.1251; 0.3630 0.1122 0.3746; 0.3914 0.1134 0.6241; 0.3638 0.1108 0.8741; 0.3166 0.3437 0.1735; 0.4262 0.3467 0.4226; 0.3165 0.3433 0.6724; 0.4283 0.3459 0.9218; 0.3928 0.6110 0.1247; 0.3639 0.6108 0.3752; 0.3920 0.6118 0.6235; 0.3644 0.6088 0.8753; 0.3176 0.8432 0.1732; 0.4273 0.8452 0.4219; 0.3164 0.8439 0.6718; 0.4273 0.8453 0.9225; 0.6429 0.1388 0.1240; 0.6135 0.1437 0.3748; 0.6421 0.1395 0.6246; 0.6142 0.1416 0.8741; 0.5660 0.4055 0.1734; 0.6769 0.4064 0.4256; 0.5656 0.4055 0.6730; 0.6776 0.4050 0.9251; 0.6417 0.6386 0.1251; 0.6125 0.6415 0.3756; 0.6415 0.6378 0.6253; 0.6135 0.6406 0.8768; 0.5671 0.9048 0.1738; 0.6782 0.9073 0.4243; 0.5668 0.9073 0.6734; 0.6785 0.9050 0.9225; 0.8923 0.1115 0.1235; 0.8636 0.1106 0.3754; 0.8916 0.1115 0.6238; 0.8635 0.1084 0.8743; 0.8163 0.3440 0.1710; 0.9256 0.3468 0.4233; 0.8163 0.3425 0.6729; 0.9271 0.3437 0.9216; 0.8918 0.6126 0.1249; 0.8646 0.6105 0.3753; 0.8926 0.6119 0.6248; 0.8623 0.6105 0.8754; 0.8167 0.8432 0.1728; 0.9280 0.8469 0.4216; 0.8163 0.8456 0.6738; 0.9278 0.8445 0.9256"}}, "notes_on_the_results": {"doubts": ["The cell that is listed as tetragonal is so only on average. It has distorted with the cell's own period, and only 38% of the Hf and Zr that could have eight bonds keep them. An undistorted tetragonal phase would lie higher."]}, "run_times": ["one phase's search with PET-MAD, and its r²SCAN+rVV10 relaxations in our DFT code, 5 runs (96 atoms): 59 to 85 s each on 4 vCPUs (AMD EPYC).", "tighter r²SCAN+rVV10 relaxations of the phases in our DFT code, 7 runs (96 atoms): 50 to 124 s each on 8 vCPUs (AMD EPYC 9755, Intel Xeon, Intel Xeon 6975P-C).", "one phase's r²SCAN+rVV10 relaxations in our DFT code as a clamped film, with starts and steps from PET-MAD, 6 runs (96 atoms): 66 to 297 s each on 8 vCPUs (AMD EPYC 9755, Intel Xeon).", "r²SCAN+rVV10 single points in our DFT code, with a search for lower electronic states and Bader charges (96 atoms): 1,964 s on 8 vCPUs (AMD EPYC 9755).", "the phases, bands and saddle relaxed again in r²SCAN, in our DFT code, with steps from PET-MAD (96 atoms): 8,856 s on 8 vCPUs (AMD EPYC 9755).", "tighter r²SCAN relaxations of the phases in our DFT code (96 atoms): 401 s on 8 vCPUs (AMD EPYC 9755).", "r²SCAN single points in our DFT code, with a search for lower electronic states (96 atoms): 1,127 s on 8 vCPUs (AMD EPYC 9755).", "the phases, bands and saddle relaxed again in PBEsol, in our DFT code, with steps from PET-MAD (96 atoms): 7,595 s on 8 vCPUs (AMD EPYC 9755).", "tighter PBEsol relaxations of the phases in our DFT code (96 atoms): 233 s on 8 vCPUs (AMD EPYC 9755).", "PBEsol single points in our DFT code, with a search for lower electronic states (96 atoms): 287 s on 8 vCPUs (AMD EPYC 9755).", "the phases, bands and saddle relaxed again in LDA, in our DFT code, with steps from PET-MAD (96 atoms): 4,348 s on 8 vCPUs (AMD EPYC 9755).", "tighter LDA relaxations of the phases in our DFT code (96 atoms): 236 s on 8 vCPUs (AMD EPYC 9755).", "LDA single points in our DFT code, with a search for lower electronic states (96 atoms): 227 s on 8 vCPUs (AMD EPYC 9755).", "HSE06 single points in our DFT code, with a search for lower electronic states, 2 runs (96 atoms): 72 to 82 s each on one H100.", "r²SCAN+rVV10 single points in our DFT code, with a search for lower electronic states (96 atoms): 249 s on 8 vCPUs (AMD EPYC 9755)."]}